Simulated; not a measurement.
{"formula": "Cs2LiWF6", "space_group": "Pmmn", "property": "refractive index and optical absorption", "method": {"name": "r²SCAN+U by independent particles, moved to HSE06's gap, without excitons, local fields, phonons or spin–orbit coupling", "program": "dft", "known_error": "We have no test on magnets, and in our tests on 54 other crystals with direct gaps over 1.2 eV, it missed the refractive index measured below the gap by 3% on average."}, "notes": ["In a magnet one shift for all transitions is crude, and those within an ion's own shell, which colour many such crystals, are missing. If p, d or f levels of W form a band edge, spin–orbit coupling mixes them, which can brighten a weak or forbidden transition, though not one that parity forbids, and can shrink the spread between polarisations.", "Spin–orbit coupling, which is left out, may change the gap and this spectrum.", "The onsets share the error of HSE06's gap. In our one test on a magnet of a 4d or 5d metal HSE06's gap was about 2 eV wider than the measured one, and in 44 magnetic insulators of 3d metals it missed by 0.7 eV on average.", "The remaining notes are on the crystal's structure and ground state.", "The gap in r²SCAN+U may be too narrow, but a U on Mo or W can also open a gap in a crystal that is really a metal.", "The magnetic orders were compared without spin–orbit coupling, which is strong on W, and can change which is lowest.", "r²SCAN+U can choose the wrong magnetic order, or give one to a crystal that really has none."], "caution": "The crystal's structure or ground state is in some doubt; see the notes after the results.", "values": {"refractive_index_at_long_wavelengths": 1.6, "electronic_permittivity": 2.55, "refractive_index_at_589_nm": 1.61, "birefringence_at_long_wavelengths": 0.003, "birefringence_at_589_nm": 0.003, "abbe_number": 63, "onset_of_direct_absorption_at_1_per_μm_eV": 5.48, "onset_above_band_gap_eV": 1.76, "onset_of_direct_absorption_at_10_per_μm_eV": 8.34, "direct_absorption_at_589_nm_per_μm": 0, "efficiency_of_an_ideal_solar_cell_0.5_μm_thick_by_direct_absorption_percent": 0.0}, "structure": {"origin_choice": 2, "cell": {"a": 6.391, "b": 8.043, "c": 6.664}, "sites": [["Cs", "4e", 0.25, 0.5081, 0.2242], ["Li", "2a", 0.25, 0.25, 0.6494], ["W", "2b", 0.25, 0.75, 0.7202], ["F", "4e", 0.25, 0.011, 0.7225], ["F", "4f", 0.5055, 0.25, 0.4933], ["F", "4f", 0.5282, 0.25, 0.0562]], "relaxed_in": "r²SCAN+U (U = 3 eV on W)", "starting_structure": "a calculated one from the Alexandria database"}, "ground_state": {"method": "r²SCAN+U", "program": "dft", "energy_above_hull_meV_per_atom": 39, "magnetic_order": "ferromagnetic", "kind_of_order_is_decided_in_this_method": false}, "notes_on_the_results": {"notes": ["Every transition is moved down by 0.28 eV, which makes the least direct gap 3.72 eV, as in HSE06. That is also its band gap.", "The transition across r²SCAN+U's least direct gap, at Γ, is weak: its Kane energy 2|p|²/m is 0.01 eV, as a mean over polarisations (0.00 along a, 0.04 along b and 0.00 along c). That is summed over the 2 transitions within about 0.03 eV of the lowest. No transition at that point up to 3.0 eV higher has a mean Kane energy of 1 eV.", "Direct absorption that is under 1 per μm, but can still matter in a thick piece, begins at the least direct gap of 3.72 eV.", "Some polarisation reaches 1 per μm at 5.06 eV, and each has done so by 6.09 eV. But they don't all reach it at once until 6.56 eV. By axis, it is first reached at 6.08 eV along a, 5.08 eV along b and 5.06 eV along c.", "Up to 11 eV, the mean ε₂, smoothed by 0.1 eV, has peaks of 2.1 at 9.0 eV and 3.3 at 10.7 eV.", "The remaining notes are on the crystal's structure and ground state.", "The lowest calculated mixture of competing phases rests on the fitted energy of W, with which that metal's compounds are usually off by 0.1 eV for each of its atoms, and seldom by over 0.3. Alloys and other metal-rich compounds of W are left out in r²SCAN+U, and one of them might lower the mixture.", "The magnetic order is undecided, since the lowest states are too close to rank with confidence.", "The gap depends on the order: in r²SCAN+U and on the same k-points, another state, with opposed spins and no net moment, has a gap that is 0.26 eV wider."]}, "run_times": {"this_property": ["HSE06 single point with band energies (20 atoms, 3×3×3 k-mesh, bands at 8 k-points, spin-polarised): 69 s on 16 vCPUs (Intel Xeon).", "PBEsol+U single point (20 atoms, 8 k-points, spin-polarised): 8 s on 4 vCPUs (Intel Xeon).", "HSE06 single point (20 atoms, 3×3×3 k-mesh, spin-polarised): 30 s on 16 vCPUs (Intel Xeon).", "r²SCAN+U single point with independent-particle optics (20 atoms, 120 k-points, 60-point k-mesh for the optics, 159 bands, k·p interpolation between the k-points, spin-polarised): 45 s on 16 vCPUs (Intel Xeon).", "r²SCAN+U single point with independent-particle optics (20 atoms, 120 k-points, 1 k-point for the optics, 48 empty bands, spin-polarised): 40 s on 16 vCPUs (Intel Xeon).", "Together these used 50 vCPU-minutes."]}}